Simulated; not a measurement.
{"formula": "C7H4NO4Rh", "space_group": "P2_1/c", "property": "Bader charges", "method": {"name": "r²SCAN+rVV10, with Bader's analysis of the density", "program": "our DFT code", "known_error": "In our tests on over 100 crystals, our DFT code's and VASP's mean charges of an element differed by 0.01 e in the median, and by about 0.3 e at most, in perchlorates, where our DFT code's match a calculation with all the electrons."}, "notes": ["Sites are numbered by element in the order of the structure's list, and are given only where an element's atoms differ by 0.05 e or more.", "A Bader charge is not an oxidation state: in a salt it's usually smaller, and in an alloy it also counts how the atoms share the space.", "Our own script averages the atoms' charges, and gives any maximum of the density on a bond between two like atoms of a non-metal or metalloid to those atoms."], "caution": "The crystal's structure or ground state is in some doubt; see the notes after the results.", "structure": {"cell": {"a": 3.489, "b": 10.756, "c": 20.53, "beta": 94.38}, "sites": [["N", "4e", 0.2391, 0.0544, 0.266], ["H", "4e", 0.2906, 0.7226, 0.086], ["H", "4e", 0.2985, 0.6115, 0.8148], ["H", "4e", 0.3866, 0.4921, 0.0836], ["H", "4e", 0.4948, 0.1587, 0.8129], ["Rh", "4e", 0.0223, 0.6106, 0.3632], ["C", "4e", 0.1052, 0.7279, 0.4275], ["C", "4e", 0.178, 0.0116, 0.9213], ["C", "4e", 0.2827, 0.1805, 0.2618], ["C", "4e", 0.3522, 0.5128, 0.8197], ["C", "4e", 0.4543, 0.2418, 0.3168], ["C", "4e", 0.4268, 0.6751, 0.1281], ["C", "4e", 0.4787, 0.5462, 0.1263], ["O", "4e", 0.0713, 0.5062, 0.7137], ["O", "4e", 0.1646, 0.2337, 0.2076], ["O", "4e", 0.1548, 0.6946, 0.9657], ["O", "4e", 0.2678, 0.0908, 0.9568]], "relaxed_in": "r²SCAN+rVV10", "starting_structure": "a measured one from the Crystallography Open Database"}, "values": {"mean_charges_e": {"N": -0.78, "H": 0.12, "Rh": 0.79, "C": 0.54, "O": -1.06}, "charges_of_unlike_sites_e": {"H1": 0.09, "H2": 0.16, "H3": 0.08, "H4": 0.13, "C1": 1.06, "C2": 1.06, "C3": 1.21, "C4": 0.41, "C5": 0.01, "C6": -0.01, "C7": 0.03, "O1": -0.65, "O2": -1.18, "O3": -1.19, "O4": -1.2}, "mean_basin_volumes_Å3": {"N": 9.3, "H": 5.9, "Rh": 17.8, "C": 9.9, "O": 16.8}}, "ground_state": {"method": "r²SCAN+rVV10", "program": "our DFT code", "energy_above_hull_meV_per_atom": 318, "magnetic_order": "none"}, "notes_on_the_results": {"notes": ["The basins leave out 3% of the cell, where the density is under 0.001 electrons per bohr³.", "The remaining notes are on the crystal's structure and ground state.", "Its volume ends 6% smaller than in the measured structure from which it began. The calculation leaves out thermal and zero-point expansion.", "In our tests on crystals of molecules, so narrow a gap in r²SCAN+rVV10 was typically 25 to 40% narrower than HSE06's."]}, "run_times": {"this_property": ["Our DFT code, r²SCAN+rVV10 single point with Bader charges (68 atoms, 54 k-points): 58 s on 16 vCPUs (Intel Xeon)."]}}